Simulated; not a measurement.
{"formula": "Rb2PtBr2Cl4", "space_group": "I4/mmm", "property": "relaxed structure and formation energy", "method": {"name": "r²SCAN+rVV10", "program": "dft"}, "notes": ["A learned potential took the relaxation's first steps, and DFT finished it. No distortion of lower symmetry was looked for, except any that an order of spins or orbitals brings, so the crystal may be unstable against one.", "The values with spin–orbit coupling rest on a further run, with no atom moved. All the others leave it out.", "The hull is built from a list of measured and predicted phases of these elements, in the same method. Most of those were relaxed by a learned potential and then loosely by DFT, which in a few left the potential's cell as it was.", "In our tests the cohesive energies of 22 transition metals missed by 0.4 eV per atom on average, and a compound carries its elements' errors in proportion.", "The formation energy is relative to bcc Rb, fcc Pt, solid Br₂ and Cl₂ molecules.", "Our list of phases has no other structure of this formula, so none was compared.", "In our tests on compounds of Rh, Ir, Pd, Pt or Au with oxygen or a halogen, the gap in r²SCAN+rVV10 was typically 30 to 50% narrower than HSE06's, which may itself be too wide.", "With spin–orbit coupling a gap in r²SCAN+rVV10 is usually too narrow, so it needn't be nearer the real one than the gap without."], "values": {"formation_energy_eV_per_atom": -1.429, "energy_above_hull_meV_per_atom": 4, "cohesive_energy_eV_per_atom": 3.21, "band_gap_eV": 1.64, "gap_is_direct": false, "least_direct_gap_eV": 1.68, "density_g_per_cm3": 4.42, "volume_Å3_per_atom": 27.89, "magnetic_order": "none", "formation_energy_with_spin_orbit_eV_per_atom": -1.432, "band_gap_with_spin_orbit_eV": 1.49, "least_direct_gap_with_spin_orbit_eV": 1.49, "dimensions_of_bonding": 3, "is_polar": false, "nearest_neighbours_Å": {"Pt–Cl": 2.33, "Pt–Br": 2.48, "Rb–Cl": 3.53}, "neighbours": {"Rb": "8 Cl at 3.53 Å and 4 Br at 3.57 Å [RbCl₈Br₄ cuboctahedron]", "Pt": "4 Cl at 2.33 Å and 2 Br at 2.48 Å [PtCl₄Br₂ octahedron]", "Br": "1 Pt at 2.48 Å and 4 Rb at 3.57 Å", "Cl": "1 Pt at 2.33 Å and 4 Rb at 3.53 Å"}, "lowest_mixture_of_other_formulas": [{"formula": "Rb2PtCl6", "space_group": "Fm-3m", "share_of_atoms": 0.667, "formation_energy_eV_per_atom": -1.555, "structure_is_from": "the Materials Project"}, {"formula": "Rb2PtBr6", "space_group": "Fm-3m", "share_of_atoms": 0.333, "formation_energy_eV_per_atom": -1.187, "structure_is_by_analogy": true}], "energy_above_that_mixture_meV_per_atom": 4}, "structure": {"cell": {"a": 7.132, "c": 9.87}, "sites": [["Rb", "4d", 0, 0.5, 0.25], ["Pt", "2a", 0, 0, 0], ["Br", "4e", 0, 0, 0.2511], ["Cl", "8h", 0.2314, 0.2314, 0]], "relaxed_in": "r²SCAN+rVV10", "before_relaxation": {"source": "a calculated one from the Alexandria database", "space_group": "I4/mmm", "cell": {"a": 7.424, "c": 10.187}, "sites": [["Rb", "4d", 0, 0.5, 0.25], ["Pt", "2a", 0, 0, 0], ["Br", "4e", 0, 0, 0.2459], ["Cl", "8h", 0.2243, 0.2243, 0]]}}, "notes_on_the_results": {"notes": ["No moments survive from a start with parallel spins.", "The band gap is indirect, from Γ to the zone-boundary point k = (0, 0, 1). The least direct gap lies at the zone-boundary point k = (0, 0, 1). Here k is in the reciprocal axes of the conventional cell."], "on_the_method": {"known_error": "On compounds with a large volume per atom in our tests, it missed measured formation enthalpies by 0.06 eV per atom and volumes by 1.7% on average. Its competing phases and elements may have used any of our builds. Put on one zero, their energies agreed within 0.13 meV per atom in nine of ten, but about one magnetic run in fifty ended in another state."}}, "run_times": {"relaxation_and_ground_state": ["The learned potential PET-MAD, first guess at the structure, which DFT may not use (9 atoms): 15 s on 4 vCPUs (AMD EPYC).", "r²SCAN+rVV10 single point, 3 runs (9 atoms): from 11 s (3×3×3 k-mesh) to 24 s (144 k-points) on 4 vCPUs (Intel Xeon), summing to 51 s.", "r²SCAN+rVV10 relaxation (9 atoms, 75 k-points, 6 steps): 18 s on 4 vCPUs (Intel Xeon).", "r²SCAN+rVV10 single point with band energies, 2 runs (9 atoms, 75 k-points): 16 s (bands at 37 k-points) and 18 s (bands at 13 k-points) on 4 vCPUs (Intel Xeon).", "r²SCAN+rVV10+SOC single point with band energies, 2 runs (9 atoms, 3×3×3 k-mesh): 7 s (bands at 7 k-points) and 12 s (with a search for the band edges over many further k-points) on 16 vCPUs (Intel Xeon).", "Together these used 13 vCPU-minutes."]}}